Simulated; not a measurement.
{"formula": "Rb2SnBrCl5", "space_group": "I4mm", "property": "electric field gradients and quadrupole couplings", "method": {"name": "r²SCAN+rVV10", "program": "dft", "known_error": "In our tests on 74 crystals, 83 quadrupole couplings of various elements lay typically 10% from the measured ones, and within 25% four times in five, though small ones can be far off."}, "notes": ["The gradients are for atoms at rest. Vzz is the tensor's principal value of largest size. A coupling is the size of eQVzz/h, for the isotope's tabulated quadrupole moment Q (Stone, IAEA, INDC(NDS)-0833, 2021). A site's number counts its element's sites in the structure's order.", "Spin–orbit coupling is left out, which can move the gradients at and beside Sn. In our tests it moved some heavy elements' by next to nothing, and Bi's in Bi₂Se₃ by over half.", "The remaining notes are on the crystal's structure and ground state.", "The gap of a halide in r²SCAN+rVV10 is typically 25 to 35% too narrow, by our tests."], "structure": {"cell": {"a": 7.16, "c": 10.134}, "sites": [["Rb", "4b", 0, 0.5, 0], ["Sn", "2a", 0, 0, 0.2499], ["Br", "2a", 0, 0, 0.5057], ["Cl", "2a", 0, 0, 0.0087], ["Cl", "8c", 0.2417, 0.2417, 0.2503]], "relaxed_in": "r²SCAN+rVV10", "starting_structure": "a calculated one from the Alexandria database"}, "values": {"sites": {"Rb": {"Vzz_1e21_V_per_m2": -0.5, "asymmetry": 0.0, "isotope": "87Rb", "quadrupole_coupling_size_MHz": 1.61, "highest_NQR_line_MHz": 0.804}, "Sn": {"Vzz_1e21_V_per_m2": -0.38, "asymmetry": 0.0}, "Br": {"Vzz_1e21_V_per_m2": 34.9, "asymmetry": 0.0, "isotope": "79Br", "quadrupole_coupling_size_MHz": 260, "highest_NQR_line_MHz": 130}, "Cl1": {"Vzz_1e21_V_per_m2": 15.9, "asymmetry": 0.0, "Vzz_axis": "along c (towards a neighbouring Sn)", "isotope": "35Cl", "quadrupole_coupling_size_MHz": 31.5, "highest_NQR_line_MHz": 15.7}, "Cl2": {"Vzz_1e21_V_per_m2": 15.9, "asymmetry": 0.01, "Vzz_axis": "at right angles to c (towards a neighbouring Sn)", "isotope": "35Cl", "quadrupole_coupling_size_MHz": 31.3, "highest_NQR_line_MHz": 15.7}}}, "ground_state": {"method": "r²SCAN+rVV10", "program": "dft", "energy_above_hull_meV_per_atom": 4, "magnetic_order": "none"}, "notes_on_the_results": {"notes": ["By Löwdin's projections, Cl1's p orbital along the axis of Vzz holds 1.63 electrons, and the two across it 1.94 each on average; Cl2's p orbital along the axis of Vzz holds 1.63 electrons, and the two across it 1.94 each on average. These counts move charge from anions to cations, so they compare only between sites with like neighbours, and to about 0.03 electron. In our tests such counts followed large changes of a gradient, but not always those of about 10%."]}, "run_times": {"this_property": ["r²SCAN+rVV10 single point with electric field gradients (9 atoms, 144 k-points): 23 s on 4 vCPUs (Intel Xeon).", "r²SCAN+rVV10 single point (9 atoms, 144 k-points): 18 s on 4 vCPUs (AMD EPYC).", "Together these used 2.7 vCPU-minutes."]}}